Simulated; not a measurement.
{"formula": "Ca4IrAu", "space_group": "C2/c", "property": "orbital make-up of the electronic states", "method": {"name": "r²SCAN, with Löwdin's projections of the states", "program": "our DFT code", "known_error": "In our tests on 61 crystals, our DFT code and VASP agreed within 0.05 eV on a centre and 1 point on a share nine times in ten, but another choice of orbitals often changes a share by 10 to 60% of itself, and typically moves a centre by 0.1 eV, or by 0.3 for an early metal's d and 0.7 for a metal's p."}, "notes": ["Our DFT code projects the states on free atoms' orbitals, made orthogonal by Löwdin's method, and our own script averages over energy, so counts and shares are approximate.", "A shell's centre is the mean energy of the middle 80% of its filled states, over all its element's atoms, and its marks are the means around their 10% and 90% points. Its count includes its share of the bonds, so a formally empty shell has one too.", "Energies are from the Fermi level, and states are counted down to −12 eV. A shell may have gaps between its marks, so its centre is a mean and needn't be a level. Weight in a distant band can pull a mark far out, and the centre too.", "Densities of states are of both spins, and are converged to about 5%, except beside narrow peaks and in dips. Those at the Fermi level are averaged over about 0.1 eV, so beside a steep edge they take in its tail.", "The empty d shell of Ca is projected on for the shares, and not for the counts.", "The d shell of Ca is wide enough to take in part of the neighbours' states, so its weight at the Fermi level can be too high.", "These states are calculated without spin–orbit coupling, which would split Au 5d and Ir 5d."], "caution": "Some of these results are doubtful; see the notes after them.", "structure": {"cell": {"a": 9.244, "b": 13.486, "c": 6.399, "beta": 122.38}, "sites": [["Ca", "8f", 0.119, 0.1716, 0.0885], ["Ca", "8f", 0.2073, 0.4398, 0.2781], ["Ir", "4e", 0, 0.0014, 0.25], ["Au", "4e", 0, 0.6372, 0.25]], "relaxed_in": "r²SCAN", "starting_structure": "a calculated one from the Alexandria database"}, "values": {"filled_shells": {"Ir 5d": {"electrons_per_atom": 8.8, "centre_eV": -2.07, "lower_mark_eV": -2.7, "upper_mark_eV": -1.1}, "Au 5d": {"electrons_per_atom": 9.9, "centre_eV": -4.77, "lower_mark_eV": -4.9, "upper_mark_eV": -4.6}}, "states_at_the_fermi_level_per_eV_per_atom": 0.49, "mean_states_per_eV_per_atom_in_ranges_from_the_fermi_level": {"−1.5 to 0 eV": 0.57, "−0.3 to 0 eV": 0.45, "0 to 0.3 eV": 0.48, "0 to 1.5 eV": 0.73}, "shares_at_the_fermi_level_percent": {"Ca 3d": 48, "Ir 5d": 6, "Au 5d": 1, "the rest": 45}, "states_at_the_fermi_level_per_eV_per_atom_of_its_element": {"Ca 3d": 0.35, "Ir 5d": 0.18, "Au 5d": 0.031}}, "ground_state": {"method": "r²SCAN", "program": "our DFT code", "energy_above_hull_meV_per_atom": 0, "magnetic_order": "none"}, "notes_on_the_results": {"notes": ["Within 1.5 eV of the Fermi level the density of states, per eV and atom and averaged over about 0.1 eV, is highest (1.04) at +1.20 eV. Within 1.5 eV of the Fermi level it is lowest (0.41) at −0.25 eV.", "The rest of the states lies in shells that aren't named, such as most elements' outer s, or in no orbital, as between the atoms. At the Fermi level it is so large that the named shells are a poor description. Most metals' empty p shells aren't projected on, so their neighbours' counts and shares take in part of that weight."]}, "run_times": {"this_property": ["Our DFT code, r²SCAN single point with density of states, 2 runs (12 atoms, 6×6×6 k-mesh, 12×12×12 k-mesh for the density of states): 78 to 84 s each on 16 vCPUs (AMD EPYC).", "Of these, the runs added for the analysis of the shells (methods run: r²SCAN) used 21 vCPU-minutes.", "Of these, the runs added for the analysis of the Fermi level (methods run: r²SCAN) used 22 vCPU-minutes.", "A calculation may also rest on runs that weren't added for it."]}}